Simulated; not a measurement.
{"series": "added HCl, on bare Si(111), with adatoms and rest atoms (2×2)", "what_changes": "the coverage", "about": "These values are gathered from the members' own records, and the series may have further members that aren't given here. A pair of members is compared in the methods that have both. The methods disagree on it if two put it in opposite orders, each by more than any stated margin, and it's otherwise too close to tell if one is within that margin. Signs are counted likewise. A percentage is null where the mean size is within the margin. Agreement between methods doesn't show that they're right.", "quantities": [{"quantity": "the mean energy of HCl(g) → HCl(surface, split or whole), in eV", "methods_and_checks": ["r²SCAN+rVV10, on the lowest structures that a search on learned potentials and DFT's relaxations found. A mean or a change counts from the starting surface. RPBE, rev-vdW-DF2 and HSE06 are single points on the r²SCAN+rVV10 structures and lattice, and of those only rev-vdW-DF2 has dispersion. The cell keeps the untreated lattice, so a modified layer can be strained. Energies have no zero-point, thermal or spin–orbit terms, and none is a barrier. Against measurements, r²SCAN+rVV10 overbound atoms on metals by a mean 12% of their bonds (28% for halogens), where RPBE erred by 5%, and its shifts of levels were off by 38%. Both missed our marks. No binding energy was checked on a semiconductor."], "members": [{"member": "0.7 per nm², or 1/12 for each (1×1) cell of the unreconstructed face", "note": "Back bonds broken in the cell: 6. Added atoms that lie beneath a neighbour: 0. Atoms other than H, N, O, S and halogens that lie over 1.2 Å from the starting places that they best match: 2 Si (up to 3.8 Å). Still whole: 0 of the 1 HCl. New bonds among the surface's own atoms: 6 Si–Si.", "r²SCAN+rVV10": -3.07, "RPBE": -2.43, "rev-vdW-DF2": -2.72, "HSE06": -2.97}, {"member": "2.0 per nm², or 1/4 for each (1×1) cell of the unreconstructed face", "note": "Back bonds broken in the cell: 6. Added atoms that lie beneath a neighbour: 0. Atoms other than H, N, O, S and halogens that lie over 1.2 Å from the starting places that they best match: 2 Si (up to 3.8 Å). Still whole: 0 of the 3 HCl. New bonds among the surface's own atoms: 4 Si–Si.", "r²SCAN+rVV10": -2.92, "RPBE": -2.47, "rev-vdW-DF2": -2.65, "HSE06": -2.92}, {"member": "3.9 per nm², or 1/2 for each (1×1) cell of the unreconstructed face", "note": "Back bonds broken in the cell: 10. Added atoms that lie beneath a neighbour: 0. Atoms other than H, N, O, S and halogens that lie over 1.2 Å from the starting places that they best match: 3 Si (up to 5.4 Å). Still whole: 0 of the 6 HCl. New bonds among the surface's own atoms: 4 Si–Si.", "r²SCAN+rVV10": -2.74, "RPBE": -2.1, "rev-vdW-DF2": -2.52, "HSE06": -2.58}, {"member": "5.9 per nm², or 3/4 for each (1×1) cell of the unreconstructed face", "note": "Back bonds broken in the cell: 9. Added atoms that lie beneath a neighbour: 0. Atoms other than H, N, O, S and halogens that lie over 1.2 Å from the starting places that they best match: 3 Si (up to 2.5 Å). Still whole: 0 of the 9 HCl.", "r²SCAN+rVV10": -2.33, "RPBE": -1.74, "rev-vdW-DF2": -2.13, "HSE06": -2.16}, {"member": "7.8 per nm², or 1 for each (1×1) cell of the unreconstructed face", "note": "Back bonds broken in the cell: 12. Added atoms that lie beneath a neighbour: 0. Atoms other than H, N, O, S and halogens that lie over 1.2 Å from the starting places that they best match: 4 Si (up to 5.2 Å; 2 lifted by over 1.5 Å, and at most 3.6). Still whole: 0 of the 12 HCl.", "r²SCAN+rVV10": -1.86, "RPBE": -1.3, "rev-vdW-DF2": -1.71, "HSE06": -1.66}], "agreement": {"margin": 0.03, "all methods": {"on_each_member's_sign": {"agree": 5, "disagree": 0}, "on_each_pair's_order": {"agree": 9, "disagree": 1}}, "RPBE against r²SCAN+rVV10": {"on_each_member's_sign": {"agree": 5, "disagree": 0}, "on_each_pair's_order": {"agree": 9, "disagree": 1}, "mean_difference": 0.576, "mean_absolute_difference_as_percent_of_the_mean_size": 22.3, "mean_absolute_difference_in_changes_between_members_as_percent_of_their_mean_size": 15.3}, "rev-vdW-DF2 against r²SCAN+rVV10": {"on_each_member's_sign": {"agree": 5, "disagree": 0}, "on_each_pair's_order": {"agree": 10, "disagree": 0}, "mean_difference": 0.238, "mean_absolute_difference_as_percent_of_the_mean_size": 9.2, "mean_absolute_difference_in_changes_between_members_as_percent_of_their_mean_size": 15.6}, "HSE06 against r²SCAN+rVV10": {"on_each_member's_sign": {"agree": 5, "disagree": 0}, "on_each_pair's_order": {"agree": 10, "disagree": 0}, "mean_difference": 0.126, "mean_absolute_difference_as_percent_of_the_mean_size": 4.9, "mean_absolute_difference_in_changes_between_members_as_percent_of_their_mean_size": 15.6}}}, {"quantity": "the rise of the vacuum level over the slab's inside, in eV", "methods_and_checks": ["r²SCAN+rVV10, on the lowest structures that a search on learned potentials and DFT's relaxations found. A mean or a change counts from the starting surface. RPBE, rev-vdW-DF2 and HSE06 are single points on the r²SCAN+rVV10 structures and lattice, and of those only rev-vdW-DF2 has dispersion. The cell keeps the untreated lattice, so a modified layer can be strained. Energies have no zero-point, thermal or spin–orbit terms, and none is a barrier. Against measurements, r²SCAN+rVV10 overbound atoms on metals by a mean 12% of their bonds (28% for halogens), where RPBE erred by 5%, and its shifts of levels were off by 38%. Both missed our marks. No binding energy was checked on a semiconductor. A rebuilt layer's shift of levels depends on the structure that its search ended in, which all the methods share. In 76 such layers a second search moved it by a mean 22% (0.24 eV) in r²SCAN+rVV10, and by up to 2 eV, with a change of sign. It moved 78 plain overlayers' shifts by a mean 4%, and seven of those by 0.05 to 0.5 eV."], "members": [{"member": "0.7 per nm², or 1/12 for each (1×1) cell of the unreconstructed face", "r²SCAN+rVV10": 0.05, "RPBE": 0.07, "rev-vdW-DF2": 0.07, "HSE06": 0.09}, {"member": "2.0 per nm², or 1/4 for each (1×1) cell of the unreconstructed face", "r²SCAN+rVV10": 0.2, "RPBE": 0.26, "rev-vdW-DF2": 0.26, "HSE06": 0.3}, {"member": "3.9 per nm², or 1/2 for each (1×1) cell of the unreconstructed face", "r²SCAN+rVV10": 0.32, "RPBE": 0.35, "rev-vdW-DF2": 0.36, "HSE06": 0.44}, {"member": "5.9 per nm², or 3/4 for each (1×1) cell of the unreconstructed face", "r²SCAN+rVV10": 0.34, "RPBE": 0.39, "rev-vdW-DF2": 0.4, "HSE06": 0.46}, {"member": "7.8 per nm², or 1 for each (1×1) cell of the unreconstructed face", "r²SCAN+rVV10": 0.63, "RPBE": 0.66, "rev-vdW-DF2": 0.67, "HSE06": 0.77}], "agreement": {"margin": 0.03, "all methods": {"on_each_member's_sign": {"agree": 5, "disagree": 0}, "on_each_pair's_order": {"agree": 9, "disagree": 0, "too_close_to_tell": 1}}, "RPBE against r²SCAN+rVV10": {"on_each_member's_sign": {"agree": 5, "disagree": 0}, "on_each_pair's_order": {"agree": 9, "disagree": 0, "too_close_to_tell": 1}, "mean_difference": 0.038, "mean_absolute_difference_as_percent_of_the_mean_size": 12.3, "mean_absolute_difference_in_changes_between_members_as_percent_of_their_mean_size": 7.7}, "rev-vdW-DF2 against r²SCAN+rVV10": {"on_each_member's_sign": {"agree": 5, "disagree": 0}, "on_each_pair's_order": {"agree": 9, "disagree": 0, "too_close_to_tell": 1}, "mean_difference": 0.044, "mean_absolute_difference_as_percent_of_the_mean_size": 14.3, "mean_absolute_difference_in_changes_between_members_as_percent_of_their_mean_size": 7.7}, "HSE06 against r²SCAN+rVV10": {"on_each_member's_sign": {"agree": 5, "disagree": 0}, "on_each_pair's_order": {"agree": 9, "disagree": 0, "too_close_to_tell": 1}, "mean_difference": 0.104, "mean_absolute_difference_as_percent_of_the_mean_size": 33.8, "mean_absolute_difference_in_changes_between_members_as_percent_of_their_mean_size": 16.9}}}, {"quantity": "the energy to take off SiCl(g), in eV", "methods_and_checks": ["r²SCAN+rVV10. Each value is one local removal from the lowest structure that a search found, with ligands from within 5 Å. What stays behind was only relaxed, so a value is an upper bound, and can jump by several eV between members with the atom that was within reach and how well its hole heals. All the methods share those structures, so their agreement doesn't make such a jump a trend in etching. None has been checked against a measurement. RPBE, rev-vdW-DF2 and HSE06 are single points on the r²SCAN+rVV10 structures and lattice, and of those only rev-vdW-DF2 has dispersion. The cell keeps the untreated lattice, so a modified layer can be strained. Energies have no zero-point, thermal or spin–orbit terms, and none is a barrier."], "members": [{"member": "0.7 per nm², or 1/12 for each (1×1) cell of the unreconstructed face", "note": "Bonds cut: 4 Si–Si and 1 Si–Cl. It had none of its 1 ligand, and took 1 from other atoms.", "r²SCAN+rVV10": 4.85, "RPBE": 4.45, "rev-vdW-DF2": 5.02, "HSE06": 4.6}, {"member": "2.0 per nm², or 1/4 for each (1×1) cell of the unreconstructed face", "note": "Bonds cut: 3 Si–Si. It had 1 of its 1 ligand already.", "r²SCAN+rVV10": 4.66, "RPBE": 4.24, "rev-vdW-DF2": 4.61, "HSE06": 4.54}, {"member": "3.9 per nm², or 1/2 for each (1×1) cell of the unreconstructed face", "note": "Bonds cut: 3 Si–Si. It had 1 of its 1 ligand already.", "r²SCAN+rVV10": 6.37, "RPBE": 5.04, "rev-vdW-DF2": 5.84, "HSE06": 6.07}], "agreement": {"margin": 0.03, "all methods": {"on_each_member's_sign": {"agree": 3, "disagree": 0}, "on_each_pair's_order": {"agree": 3, "disagree": 0}}, "RPBE against r²SCAN+rVV10": {"on_each_member's_sign": {"agree": 3, "disagree": 0}, "on_each_pair's_order": {"agree": 3, "disagree": 0}, "mean_difference": -0.717, "mean_absolute_difference_as_percent_of_the_mean_size": 13.5, "mean_absolute_difference_in_changes_between_members_as_percent_of_their_mean_size": 54.4}, "rev-vdW-DF2 against r²SCAN+rVV10": {"on_each_member's_sign": {"agree": 3, "disagree": 0}, "on_each_pair's_order": {"agree": 3, "disagree": 0}, "mean_difference": -0.137, "mean_absolute_difference_as_percent_of_the_mean_size": 4.7, "mean_absolute_difference_in_changes_between_members_as_percent_of_their_mean_size": 40.9}, "HSE06 against r²SCAN+rVV10": {"on_each_member's_sign": {"agree": 3, "disagree": 0}, "on_each_pair's_order": {"agree": 3, "disagree": 0}, "mean_difference": -0.223, "mean_absolute_difference_as_percent_of_the_mean_size": 4.2, "mean_absolute_difference_in_changes_between_members_as_percent_of_their_mean_size": 10.5}}}, {"quantity": "the energy to take off SiCl₂(g), in eV", "methods_and_checks": ["r²SCAN+rVV10. Each value is one local removal from the lowest structure that a search found, with ligands from within 5 Å. What stays behind was only relaxed, so a value is an upper bound, and can jump by several eV between members with the atom that was within reach and how well its hole heals. All the methods share those structures, so their agreement doesn't make such a jump a trend in etching. None has been checked against a measurement. RPBE, rev-vdW-DF2 and HSE06 are single points on the r²SCAN+rVV10 structures and lattice, and of those only rev-vdW-DF2 has dispersion. The cell keeps the untreated lattice, so a modified layer can be strained. Energies have no zero-point, thermal or spin–orbit terms, and none is a barrier."], "members": [{"member": "3.9 per nm², or 1/2 for each (1×1) cell of the unreconstructed face", "note": "Bonds cut: 3 Si–Si, 1 Si–H and 2 Si–Cl. It had none of its 2 ligands, and took 2 from other atoms.", "r²SCAN+rVV10": 4.88, "RPBE": 3.77, "rev-vdW-DF2": 4.55, "HSE06": 4.49}, {"member": "5.9 per nm², or 3/4 for each (1×1) cell of the unreconstructed face", "note": "Bonds cut: 1 Si–Si and 1 Si–Cl. It had 2 of its 2 ligands already.", "r²SCAN+rVV10": 2.06, "RPBE": 1.0, "rev-vdW-DF2": 1.75, "HSE06": 1.55}, {"member": "7.8 per nm², or 1 for each (1×1) cell of the unreconstructed face", "note": "Bonds cut: 1 Si–Si and 1 Si–H. It had 2 of its 2 ligands already.", "r²SCAN+rVV10": 1.74, "RPBE": 0.4, "rev-vdW-DF2": 1.42, "HSE06": 1.06}], "agreement": {"margin": 0.03, "all methods": {"on_each_member's_sign": {"agree": 3, "disagree": 0}, "on_each_pair's_order": {"agree": 3, "disagree": 0}}, "RPBE against r²SCAN+rVV10": {"on_each_member's_sign": {"agree": 3, "disagree": 0}, "on_each_pair's_order": {"agree": 3, "disagree": 0}, "mean_difference": -1.17, "mean_absolute_difference_as_percent_of_the_mean_size": 40.4, "mean_absolute_difference_in_changes_between_members_as_percent_of_their_mean_size": 8.9}, "rev-vdW-DF2 against r²SCAN+rVV10": {"on_each_member's_sign": {"agree": 3, "disagree": 0}, "on_each_pair's_order": {"agree": 3, "disagree": 0}, "mean_difference": -0.32, "mean_absolute_difference_as_percent_of_the_mean_size": 11.1, "mean_absolute_difference_in_changes_between_members_as_percent_of_their_mean_size": 0.6}, "HSE06 against r²SCAN+rVV10": {"on_each_member's_sign": {"agree": 3, "disagree": 0}, "on_each_pair's_order": {"agree": 3, "disagree": 0}, "mean_difference": -0.527, "mean_absolute_difference_as_percent_of_the_mean_size": 18.2, "mean_absolute_difference_in_changes_between_members_as_percent_of_their_mean_size": 9.2}}}, {"quantity": "the energy to take off SiCl₄(g), in eV", "methods_and_checks": ["r²SCAN+rVV10. Each value is one local removal from the lowest structure that a search found, with ligands from within 5 Å. What stays behind was only relaxed, so a value is an upper bound, and can jump by several eV between members with the atom that was within reach and how well its hole heals. All the methods share those structures, so their agreement doesn't make such a jump a trend in etching. None has been checked against a measurement. RPBE, rev-vdW-DF2 and HSE06 are single points on the r²SCAN+rVV10 structures and lattice, and of those only rev-vdW-DF2 has dispersion. The cell keeps the untreated lattice, so a modified layer can be strained. Energies have no zero-point, thermal or spin–orbit terms, and none is a barrier."], "members": [{"member": "3.9 per nm², or 1/2 for each (1×1) cell of the unreconstructed face", "note": "Bonds cut: 3 Si–Cl and 3 Si–Si. It had 1 of its 4 ligands, and took 3 from other atoms.", "r²SCAN+rVV10": 6.71, "RPBE": 5.17, "rev-vdW-DF2": 6.57, "HSE06": 6.31}, {"member": "7.8 per nm², or 1 for each (1×1) cell of the unreconstructed face", "note": "Bonds cut: 1 Si–Si and 1 Si–Cl. It had 3 of its 4 ligands, and took 1 from other atoms.", "r²SCAN+rVV10": 1.4, "RPBE": 0.05, "rev-vdW-DF2": 1.39, "HSE06": 0.63}], "agreement": {"margin": 0.03, "all methods": {"on_each_member's_sign": {"agree": 2, "disagree": 0}, "on_each_pair's_order": {"agree": 1, "disagree": 0}}, "RPBE against r²SCAN+rVV10": {"on_each_member's_sign": {"agree": 2, "disagree": 0}, "on_each_pair's_order": {"agree": 1, "disagree": 0}, "mean_difference": -1.44, "mean_absolute_difference_as_percent_of_the_mean_size": 35.6, "mean_absolute_difference_in_changes_between_members_as_percent_of_their_mean_size": 3.6}, "rev-vdW-DF2 against r²SCAN+rVV10": {"on_each_member's_sign": {"agree": 2, "disagree": 0}, "on_each_pair's_order": {"agree": 1, "disagree": 0}, "mean_difference": -0.075, "mean_absolute_difference_as_percent_of_the_mean_size": 1.8, "mean_absolute_difference_in_changes_between_members_as_percent_of_their_mean_size": 2.4}, "HSE06 against r²SCAN+rVV10": {"on_each_member's_sign": {"agree": 2, "disagree": 0}, "on_each_pair's_order": {"agree": 1, "disagree": 0}, "mean_difference": -0.585, "mean_absolute_difference_as_percent_of_the_mean_size": 14.4, "mean_absolute_difference_in_changes_between_members_as_percent_of_their_mean_size": 7.0}}}, {"quantity": "the energy to take off SiCl₃(g), in eV", "methods_and_checks": ["r²SCAN+rVV10. Each value is one local removal from the lowest structure that a search found, with ligands from within 5 Å. What stays behind was only relaxed, so a value is an upper bound, and can jump by several eV between members with the atom that was within reach and how well its hole heals. All the methods share those structures, so their agreement doesn't make such a jump a trend in etching. None has been checked against a measurement. RPBE, rev-vdW-DF2 and HSE06 are single points on the r²SCAN+rVV10 structures and lattice, and of those only rev-vdW-DF2 has dispersion. The cell keeps the untreated lattice, so a modified layer can be strained. Energies have no zero-point, thermal or spin–orbit terms, and none is a barrier."], "members": [{"member": "5.9 per nm², or 3/4 for each (1×1) cell of the unreconstructed face", "note": "Bonds cut: 1 Si–Si. It had 3 of its 3 ligands already.", "r²SCAN+rVV10": 3.1, "RPBE": 2.12, "rev-vdW-DF2": 3.13, "HSE06": 2.67}, {"member": "7.8 per nm², or 1 for each (1×1) cell of the unreconstructed face", "note": "Bonds cut: 1 Si–Si. It had 3 of its 3 ligands already.", "r²SCAN+rVV10": 2.67, "RPBE": 1.55, "rev-vdW-DF2": 2.66, "HSE06": 2.14}], "agreement": {"margin": 0.03, "all methods": {"on_each_member's_sign": {"agree": 2, "disagree": 0}, "on_each_pair's_order": {"agree": 1, "disagree": 0}}, "RPBE against r²SCAN+rVV10": {"on_each_member's_sign": {"agree": 2, "disagree": 0}, "on_each_pair's_order": {"agree": 1, "disagree": 0}, "mean_difference": -1.05, "mean_absolute_difference_as_percent_of_the_mean_size": 36.4, "mean_absolute_difference_in_changes_between_members_as_percent_of_their_mean_size": 32.6}, "rev-vdW-DF2 against r²SCAN+rVV10": {"on_each_member's_sign": {"agree": 2, "disagree": 0}, "on_each_pair's_order": {"agree": 1, "disagree": 0}, "mean_difference": 0.01, "mean_absolute_difference_as_percent_of_the_mean_size": 0.7, "mean_absolute_difference_in_changes_between_members_as_percent_of_their_mean_size": 9.3}, "HSE06 against r²SCAN+rVV10": {"on_each_member's_sign": {"agree": 2, "disagree": 0}, "on_each_pair's_order": {"agree": 1, "disagree": 0}, "mean_difference": -0.48, "mean_absolute_difference_as_percent_of_the_mean_size": 16.6, "mean_absolute_difference_in_changes_between_members_as_percent_of_their_mean_size": 23.3}}}]}